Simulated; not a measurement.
{"formula": "Ag3In2GaSe6", "space_group": "C2", "property": "electronic permittivity and Born charges", "method": {"name": "HSE06 perturbation theory, with the ions held, on the structure from r²SCAN+rVV10", "program": "dft", "known_error": "In our tests of HSE06 on 19 crystals without moments, the electronic permittivity was typically 2% from the measured one, and at worst 35% too low."}, "notes": ["The structure's stability wasn't tested in HSE06.", "The remaining notes are on the crystal's structure and ground state.", "r²SCAN+rVV10 puts Cu's and Ag's filled d levels too high, so such a compound's gap is typically 0.6 to 1.1 eV too narrow, and can close."], "caution": "Some of these results are doubtful; see the notes after them.", "values": {"electronic_permittivity": null, "refractive_index": null, "principal_refractive_indices": null, "birefringence": null, "reflectance_below_the_gap": null, "electronic_polarisability_Å3_per_formula_unit": null, "electronic_permittivity_tensor": null, "born_charges_e": null}, "structure": {"cell": {"a": 8.586, "b": 11.496, "c": 13.589, "beta": 108.41}, "sites": [["Ag", "2a", 0, 0, 0], ["Ag", "2b", 0, 0.2489, 0.5], ["Ag", "4c", 0.1601, 0.4937, 0.3293], ["Ag", "4c", 0.1684, 0.7439, 0.8438], ["In", "2a", 0, 0.4964, 0], ["In", "2b", 0, 0.7429, 0.5], ["In", "4c", 0.1592, 0.9952, 0.3285], ["Ga", "4c", 0.1662, 0.2471, 0.8321], ["Se", "4c", 0.0678, 0.1306, 0.1672], ["Se", "4c", 0.0849, 0.8653, 0.6687], ["Se", "4c", 0.0949, 0.3652, 0.677], ["Se", "4c", 0.1, 0.6273, 0.1642], ["Se", "4c", 0.2417, 0.3685, 0.9851], ["Se", "4c", 0.2496, 0.6159, 0.5017]], "relaxed_in": "r²SCAN+rVV10", "starting_structure": "a guess, made by putting other elements into another crystal's structure, and relaxing or resizing it with learned potentials"}, "ground_state": {"method": "r²SCAN+rVV10", "program": "dft", "energy_above_hull_meV_per_atom": 2, "magnetic_order": "none"}, "notes_on_the_results": {"notes": ["The numbers that follow are only as calculated, and are too unsure to count as results. The response to a field didn't converge with the k-points of our usual mesh, and no finer one was run.", "Electronic permittivity ε∞, with the ions held: 6.67 along b, and from 6.76 to 6.77 in the plane of a and c, with a mean of 6.73. Well below the gap and above the vibrations, the mean gives a refractive index of 2.595, and the birefringence is 0.019.", "Born charges in e, as means over directions, with their range over an element's sites: Ag +1.21 to +1.22, In +2.81 to +2.91, Ga +2.70, Se −2.01.", "Where the gap without exact exchange is narrow or closed, as it is here, HSE06's electronic permittivity can be far off."]}, "run_times": {"this_property": ["HSE06 single point (24 atoms, 12 k-points): 1.8 min on 16 vCPUs (Intel Xeon).", "HSE06 DFPT permittivity and Born charges with their ground state (24 atoms, 12 k-points): 24 min on 32 vCPUs (AMD EPYC).", "Together these used 13 vCPU-hours."]}}